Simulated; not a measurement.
{"formula": "Ni5Ge", "space_group": "C2/m", "property": "plasma frequency and Fermi velocity", "method": {"name": "r²SCAN", "program": "The DFT code and BoltzTraP2 26.3.1", "known_error": "In our tests on 28 metals, its plasma frequencies missed the measured ones by 13% in the median and were mostly too high, most of all in the magnets Fe and FeSn, at 1.7 and 2.6 times the measured."}, "notes": ["BoltzTraP2 interpolated the bands from 2341 irreducible k-points. The sums over the Fermi surface are at 300 K, without spin–orbit coupling. The plasma frequency is Drude's, unscreened. All electrons are taken to have one mean free path λ, which isn't calculated. Correlations that make electrons heavier are left out.", "These are the figures of the magnetic order that is given, and can change much with that order.", "The remaining notes are on the crystal's structure and ground state.", "r²SCAN can give a metal moments that are too large, or that the real one lacks, and can choose the wrong order."], "values": {"plasma_frequency_eV": 4.7, "rms_fermi_velocity_1e5_m_per_s": 3.21, "resistivity_times_mean_free_path_1e-16_ohm_m2": 9.16, "lowest_plasma_frequency_eV": 4.2, "highest_plasma_frequency_eV": 5.17, "resistivity_times_mean_free_path_along_best_axis_1e-16_ohm_m2": 8.59, "resistivity_times_mean_free_path_along_worst_axis_1e-16_ohm_m2": 10.4, "spin_polarisation_of_current_percent": 54}, "structure": {"cell": {"a": 7.762, "b": 3.553, "c": 4.955, "beta": 107.41}, "sites": [["Ni", "2a", 0, 0, 0], ["Ni", "4i", 0.3324, 0, 0.6681], ["Ni", "4i", 0.3344, 0, 0.1627], ["Ge", "2c", 0, 0, 0.5]], "relaxed_in": "r²SCAN", "starting_structure": "a calculated one from the Alexandria database"}, "ground_state": {"method": "r²SCAN", "program": "dft", "energy_above_hull_meV_per_atom": 42, "magnetic_order": "ferromagnetic"}, "notes_on_the_results": {"notes": ["The plasma frequency is 5.17 eV at 15° from a, 4.68 along b and 4.20 at 15° from the normal to the ab plane, with a root mean square of 4.70.", "The resistivity times λ is 8.59 × 10⁻¹⁶ Ω m² at 33° from a, 8.70 along b and 10.4 at 33° from the normal to the ab plane, with a harmonic mean of 9.16.", "The mean plasma frequency is 4.13 eV for the majority spin and 2.25 eV for the minority spin, which add in squares. In these sums the two spins have 0.20 and 0.69 states per eV and atom, with root-mean-square velocities of 5.95 and 1.74 × 10⁵ m/s. With one relaxation time, the current's spin polarisation is 54%, in favour of the majority spin."]}, "run_times": {"this_property": ["r²SCAN single point with band energies, 9 runs (6 atoms, 1,568 k-points, spin-polarised): from 13 s (bands at 326 k-points) to 26 s (bands at 449 k-points) on 16 vCPUs, summing to 3.0 min.", "BoltzTraP2, band interpolation and Boltzmann transport, 3 runs (6 atoms, 12 bands): from 17 s (326 irreducible k-points) to 36 s (2,341 irreducible k-points) on 4 vCPUs (AMD EPYC), summing to 71 s.", "Together these used 52 vCPU-minutes."]}}